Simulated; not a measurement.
{"formula": "Cu2Sb2Se5", "space_group": "C2/m", "property": "Bader charges", "method": {"name": "r²SCAN+rVV10, with Bader's analysis of the density", "program": "our DFT code", "known_error": "In our tests on over 100 crystals, our DFT code's and VASP's mean charges of an element differed by 0.01 e in the median, and by about 0.3 e at most, in perchlorates, where our DFT code's match a calculation with all the electrons."}, "notes": ["Sites are numbered by element in the order of the structure's list, and are given only where an element's atoms differ by 0.05 e or more.", "A Bader charge is not an oxidation state: in a salt it's usually smaller, and in an alloy it also counts how the atoms share the space.", "Our own script averages the atoms' charges, and gives any maximum of the density on a bond between two like atoms of a non-metal or metalloid to those atoms.", "Electrons between the atoms, as in an electride, count as an atom's unless the density has a maximum there.", "The values leave out spin–orbit coupling."], "values": {"mean_charges_e": {"Cu": 0.47, "Sb": 0.92, "Se": -0.56}, "charges_of_unlike_sites_e": {"Se1": -0.64, "Se2": -0.59, "Se3": -0.49}, "mean_basin_volumes_Å3": {"Cu": 14.1, "Sb": 24.5, "Se": 28.7}}, "structure": {"cell": {"a": 17.491, "b": 3.935, "c": 6.485, "beta": 98.25}, "sites": [["Cu", "4i", 0.1284, 0, 0.896], ["Sb", "4i", 0.4284, 0, 0.6652], ["Se", "2a", 0, 0, 0], ["Se", "4i", 0.1536, 0, 0.5474], ["Se", "4i", 0.3279, 0, 0.927]], "relaxed_in": "r²SCAN+rVV10", "starting_structure": "a calculated one from the Alexandria database"}, "ground_state": {"method": "r²SCAN+rVV10", "program": "our DFT code", "energy_above_hull_meV_per_atom": 77, "magnetic_order": "none"}, "run_times": {"this_property": ["Our DFT code, r²SCAN+rVV10 single point with Bader charges (9 atoms, 450 k-points): 17 s on 16 vCPUs (AMD EPYC)."]}}